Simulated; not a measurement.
{"formula": "BaCaTi2O6", "space_group": "Amm2", "property": "Bader charges", "method": {"name": "r²SCAN, with Bader's analysis of the density", "program": "our DFT code", "known_error": "In our tests on over 100 crystals, our DFT code's and VASP's mean charges of an element differed by 0.01 e in the median, and by about 0.3 e at most, in perchlorates, where our DFT code's match a calculation with all the electrons."}, "notes": ["Sites are numbered by element in the order of the structure's list, and are given only where an element's atoms differ by 0.05 e or more.", "A Bader charge is not an oxidation state: in a salt it's usually smaller, and in an alloy it also counts how the atoms share the space.", "Our own script averages the atoms' charges, and gives any maximum of the density on a bond between two like atoms of a non-metal or metalloid to those atoms.", "The remaining notes are on the crystal's structure and ground state.", "The gap in r²SCAN is typically 20 to 30% too narrow, by our tests."], "values": {"mean_charges_e": {"Ba": 1.57, "Ca": 1.63, "Ti": 2.28, "O": -1.29}, "charges_of_unlike_sites_e": {"O1": -1.35, "O2": -1.27, "O3": -1.31, "O4": -1.26}, "mean_basin_volumes_Å3": {"Ba": 20.6, "Ca": 12.3, "Ti": 7.2, "O": 13.3}}, "structure": {"cell": {"a": 3.828, "b": 7.652, "c": 8.689}, "sites": [["Ba", "2a", 0, 0, 0], ["Ca", "2a", 0, 0, 0.4378], ["Ti", "4e", 0.5, 0.2386, 0.7302], ["O", "2b", 0.5, 0, 0.2481], ["O", "2b", 0.5, 0, 0.7929], ["O", "4d", 0, 0.2444, 0.271], ["O", "4e", 0.5, 0.213, 0.5264]], "relaxed_in": "r²SCAN", "starting_structure": "a calculated one, made by putting other elements into a structure from the Materials Project or the Crystallography Open Database and relaxing it with the learned potential PET-OMat"}, "ground_state": {"method": "r²SCAN", "program": "our DFT code", "energy_above_hull_meV_per_atom": 31, "magnetic_order": "none"}, "run_times": {"this_property": ["Our DFT code, r²SCAN single point with Bader charges (10 atoms, 300 k-points): 20 s on 4 vCPUs (AMD EPYC)."]}}